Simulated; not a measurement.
{"formula": "TiNiSn", "space_group": "F-43m", "property": "relaxed structure and ground state", "method": {"name": "PBE0", "program": "dft", "in_general": "The crystal is relaxed with density functional theory in a plane-wave PAW code, using PBE0, a hybrid functional with a quarter of exact exchange, with spin. DFT starts from a learned potential's guess (PET-MAD or PET-OMat) where that lies near the starting structure, and from the starting structure too where the guess goes far. A few collinear magnetic orders are tried wherever a moment survives, and the relaxation keeps the starting symmetry unless such an order lowers it. All this is at 0 K, for perfectly ordered crystals, without zero-point energy, spin–orbit coupling, a Hubbard U or long-range dispersion forces. Here r²SCAN relaxes each crystal first and searches its magnetic orders. PBE0 then relaxes it again on a coarser k-mesh, and its energy is corrected to the usual mesh by the change that r²SCAN shows between the two. In HSE06, where we tested it, that leaves an error of about 2 meV per atom in an insulator, and up to 20 in a metal. Where both functionals give a crystal no moments and a gap of over 0.15 eV, and r²SCAN shows that the coarser mesh displaces its structure, that is corrected in the same way.", "caveats": ["Elemental Ni's magnetic order and energy are in doubt, since its d orbitals have several states. In our tests in HSE06, a ferromagnet of lower symmetry lay 0.05 eV per atom below the cubic one that was compared."]}, "notes": ["Elemental Ni's magnetic order and energy are in doubt, since its d orbitals have several states. In our tests in HSE06, a ferromagnet of lower symmetry lay 0.05 eV per atom below the cubic one that was compared."], "structure": {"cell": {"a": 5.881}, "sites": [["Ti", "4a", 0, 0, 0], ["Ni", "4c", 0.25, 0.25, 0.25], ["Sn", "4b", 0.5, 0.5, 0.5]], "relaxed_in": "PBE0", "starting_structure": "a calculated one from the Materials Project", "before_relaxation": {"space_group": "F-43m", "cell": {"a": 5.907}, "sites": [["Ti", "4a", 0, 0, 0], ["Ni", "4c", 0.25, 0.25, 0.25], ["Sn", "4b", 0.5, 0.5, 0.5]]}}, "values": {"volume_Å3_per_atom": 16.95, "density_g_per_cm3": 7.36, "band_gap_eV": 1.26, "least_direct_gap_eV": 2.24, "magnetic_order": "none"}, "notes_on_the_results": {"notes": ["Relaxed TiNiSn: space group F-43m, 3 atoms in the primitive cell, 16.95 Å³ per atom, 7.36 g/cm³", "Neighbours: Ti has 4 Ni at 2.55 Å and 6 Sn at 2.94 Å. Ni has 4 Ti at 2.55 Å and 4 Sn at 2.55 Å. Sn has 4 Ni at 2.55 Å and 6 Ti at 2.94 Å.", "Formation energy: −0.604 eV per atom, from ω-Ti (space group P6/mmm; PBE0 puts this form 12 meV per atom lower than hcp Ti), fcc Ni (space group Fm-3m, antiferromagnetic in the lowest state that our search found in PBE0, unlike the real metal) and grey Sn (space group Fd-3m).", "Magnetism: no moments. No lower state with moments came from a search in r²SCAN, or from a start with high spins in PBE0.", "r²SCAN had relaxed the crystal to 17.16 Å³ per atom.", "Band gap (PBE0): 1.26 eV, indirect, from Γ to X. The least direct gap is 2.24 eV, at X. On this structure r²SCAN's gap is 0.55 eV, and its least direct gap is 1.39 eV."]}, "run_times": {"this_calculation": ["r²SCAN single point, 5 runs (3 atoms): from 2 s (6×6×6 k-mesh) to 13 s (6×6×6 k-mesh, spin-polarised) on 4 vCPUs, summing to 28 s.", "r²SCAN relaxation (3 atoms, 7×7×7 k-mesh, 4 steps): 12 s on 4 vCPUs (Intel Xeon).", "PBE0 single point, 4 runs (3 atoms): from 9 s (7×7×7 k-mesh) to 16 s (6×6×6 k-mesh, spin-polarised) on 16 vCPUs (AMD EPYC), summing to 54 s.", "PBE0 relaxation (3 atoms, 6×6×6 k-mesh, 4 steps): 22 s on 16 vCPUs (AMD EPYC).", "r²SCAN single point with band energies, 3 runs (3 atoms, 432 k-points): from 4 s (bands at 96 k-points) to 5 s (bands at 28 k-points) on 4 vCPUs, summing to 13 s.", "PBE0 single point with band energies (3 atoms, 7×7×7 k-mesh, bands at 4 k-points): 16 s on 16 vCPUs (AMD EPYC).", "Together these used 28 vCPU-minutes."]}}